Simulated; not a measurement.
{"formula": "BiMnO4", "space_group": "I4_1/amd", "property": "relaxed structure and formation energy", "method": {"name": "r²SCAN+U (U = 1.7 eV on Mn)", "program": "dft", "known_error": "On oxides and halides with a U in our tests, it missed measured formation enthalpies by 0.03 eV per atom and volumes by 1% on average. Its competing phases and elements may have used any of our builds. Put on one zero, their energies agreed within 0.13 meV per atom in nine of ten, but about one magnetic run in fifty ended in another state."}, "notes": ["The values with spin–orbit coupling rest on a further run, with no atom moved and the spins started along c. All the others leave it out. In our tests on four compounds of Pb, formation energies lay 0.12 eV per atom below measured enthalpies on average without the coupling, and 0.03 below with it.", "The hull is built from a list of measured and predicted phases of these elements, in the same method. Most of those were relaxed by a learned potential and then loosely by DFT, which in a few left the potential's cell as it was.", "The energies of the metals with a U, and of O₂, F₂ and Cl₂, each have a shift that is fitted to measured formation enthalpies.", "The formation energy is relative to rhombohedral Bi, Mn's fitted energy and O₂'s fitted energy.", "r²SCAN+U can choose the wrong magnetic order, or give one to a crystal that really has none."], "caution": "Some of these results are doubtful; see the notes after them.", "values": {"formation_energy_eV_per_atom": -1.372, "energy_above_hull_meV_per_atom": 174, "band_gap_eV": 0.0, "states_at_fermi_level_per_eV_per_atom": 0.008, "unenhanced_sommerfeld_coefficient_mJ_per_K2_per_mol_of_atoms": 0.019, "density_g_per_cm3": 6.49, "volume_Å3_per_atom": 13.97, "magnetic_order": "ferromagnetic", "kind_of_order_is_decided_in_this_method": false, "net_moment_μB_per_formula_unit": 2.0, "formation_energy_with_spin_orbit_eV_per_atom": -1.279, "band_gap_with_spin_orbit_eV": 0.0, "states_at_fermi_level_with_spin_orbit_per_eV_per_atom": 0.008, "dimensions_of_bonding": 3, "is_polar": false, "nearest_neighbours_Å": {"Mn–O": 1.7, "Bi–O": 2.39}, "neighbours": {"Bi": "8 O (4 at 2.39 and 4 at 2.45 Å)", "Mn": "4 O at 1.70 Å [MnO₄ tetrahedron, angles 98 to 115°]", "O": "1 Mn at 1.70 Å and 2 Bi at 2.39 and 2.45 Å"}, "shortest_distances_of_other_pairs_Å": {"Bi–Mn": 3.19, "Bi–Bi": 3.96, "Mn–Mn": 3.96}, "lowest_mixture_of_other_formulas": [{"formula": "Bi3Mn3O11", "space_group": "Pn-3", "share_of_atoms": 0.944, "formation_energy_eV_per_atom": -1.637, "structure_is_by_analogy": true}, {"formula": "O2", "share_of_atoms": 0.056}], "energy_above_that_mixture_meV_per_atom": 174}, "structure": {"origin_choice": 2, "cell": {"a": 7.245, "c": 6.39}, "sites": [["Bi", "4a", 0, 0.75, 0.125], ["Mn", "4b", 0, 0.25, 0.375], ["O", "16h", 0, 0.0726, 0.2011]], "relaxed_in": "r²SCAN+U (U = 1.7 eV on Mn)", "before_relaxation": {"source": "a calculated one, made by putting other elements into a structure from the Materials Project or the Crystallography Open Database and relaxing it with the learned potential PET-OMat", "space_group": "I4_1/amd", "origin_choice": 2, "cell": {"a": 7.357, "c": 6.453}, "sites": [["Bi", "4a", 0, 0.75, 0.125], ["Mn", "4b", 0, 0.25, 0.375], ["O", "16h", 0, 0.0737, 0.1996]]}}, "notes_on_the_results": {"notes": ["A learned potential took the relaxation's first steps, and DFT finished it. Its relaxation looked for no distortion of lower symmetry, except any that an order of spins or orbitals brings. A separate calculation of its harmonic phonons, in the same method, gave an imaginary mode. That may mean that the crystal would distort at 0 K, but in a metal or a magnet it can also be only an error of that calculation. These values are for the structure as given.", "The states at the Fermi level are averaged over about 0.1 eV. The mesh of k-points doesn't resolve so few, so they and the Sommerfeld coefficient are only rough.", "Through its 8 O, Bi shares edges with 4 Bi and 2 Mn, and corners with 4 Mn. Through its 4 O, Mn shares edges with 2 Bi, and corners with 4 Bi.", "Another structure of this formula, one built by analogy with a form of BiVO₄, in space group I4_1/a, lies 14 meV per atom above the crystal.", "The relaxed crystal is itself among the listed phases, one built by analogy with a form of BiVO₄.", "The magnetic order is undecided, since the lowest states are too close to rank with confidence.", "The gap depends on the order: in r²SCAN+U and on the same k-points, another state, with opposed spins and no net moment, has a gap of 0.41 eV.", "Occupations of the d shells' natural orbitals, out of 1 for each spin, with U = 1.7 eV on Mn: Mn, majority 0.99, 0.98, 0.54, 0.50 × 2 and minority 0.38 × 2, 0.34, 0.25, 0.24.", "The electrons with a U may settle in several states, and this is the lowest that a search found in this cell.", "Any gap is under 0.05 eV, as the valence and conduction bands touch or nearly do. They are at most 0.01 eV apart.", "With spin–orbit coupling any gap is at most 0.05 eV.", "The crystal comes out as a metal with its U, which suits insulators: a U favours moments, and an order of charges or orbitals that would open a gap can be missed."]}, "run_times": {"relaxation_and_ground_state": ["r²SCAN+U single point, 18 runs: from 5 s (12 atoms, 3×3×3 k-mesh, spin-polarised, light settings) to 24 s (24 atoms, 48 k-points, spin-polarised, light settings) on 4 vCPUs (AMD EPYC), summing to 3.6 min.", "r²SCAN+U single point, 9 runs (spin-polarised): from 8 s (24 atoms, 48 k-points, light settings) to 39 s (24 atoms, 256 k-points) on 16 vCPUs (AMD EPYC), summing to 2.2 min.", "r²SCAN+U search for the lowest filling of the orbitals, 2 runs (12 atoms, 3×3×3 k-mesh, spin-polarised, light settings): 7 to 10 s each on 4 vCPUs (AMD EPYC).", "r²SCAN+U relaxation, 4 runs (spin-polarised): from 8 s (12 atoms, 6×6×6 k-mesh, 2 steps) to 20 s (24 atoms, 48 k-points, 7 steps) on 16 vCPUs (AMD EPYC), summing to 49 s.", "r²SCAN+U single point with band energies, 5 runs (12 atoms, 8×8×8 k-mesh, spin-polarised): from 12 s (bands at 14 k-points) to 28 s (bands at 428 k-points) on 16 vCPUs (AMD EPYC), summing to 91 s.", "r²SCAN+U single point with density of states (12 atoms, 5×5×5 k-mesh, 10×10×10 k-mesh for the density of states, spin-polarised): 15 s on 16 vCPUs (AMD EPYC).", "r²SCAN+U+SOC single point with density of states (12 atoms, 5×5×5 k-mesh, 10×10×10 k-mesh for the density of states): 81 s on 16 vCPUs (AMD EPYC).", "r²SCAN+U+SOC single point with band energies (12 atoms, 5×5×5 k-mesh, bands at 16 k-points): 49 s on 16 vCPUs (AMD EPYC).", "Together these used 2.1 vCPU-hours."]}}